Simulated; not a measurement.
{"formula": "CaSn3S4", "space_group": "Cmmm", "property": "electric field gradients and quadrupole couplings", "method": {"name": "r²SCAN", "program": "dft", "known_error": "These runs use's own PAW data, which differ from the ground state's."}, "notes": ["The gradients are for atoms at rest. Vzz is the tensor's principal value of largest size. A coupling is the size of eQVzz/h, for the isotope's tabulated quadrupole moment Q (Stone, IAEA, INDC(NDS)-0833, 2021). A site's number counts its element's sites in the structure's order.", "Spin–orbit coupling is left out, which can move the gradients at and beside Sn. In our tests it moved some heavy elements' by next to nothing, and Bi's in Bi₂Se₃ by over half."], "caution": "Some of these results are doubtful; see the notes after them.", "values": {"sites": {"Ca": {"Vzz_1e21_V_per_m2": -0.14, "asymmetry": 0.41, "isotope": "43Ca", "quadrupole_coupling_size_MHz": 0.134, "highest_NQR_line_MHz": 0.028}, "Sn1": {"Vzz_1e21_V_per_m2": -0.1, "asymmetry": 0.58}, "Sn2": {"Vzz_1e21_V_per_m2": 0.42, "asymmetry": 0.61}, "S1": {"Vzz_1e21_V_per_m2": 3.72, "asymmetry": 0.24, "Vzz_axis": "along b (towards a neighbouring Sn)", "isotope": "33S", "quadrupole_coupling_size_MHz": 6.24, "highest_NQR_line_MHz": 3.15}, "S2": {"Vzz_1e21_V_per_m2": -3.77, "asymmetry": 0.03, "Vzz_axis": "along b (along its bonds to Ca and Sn)", "isotope": "33S", "quadrupole_coupling_size_MHz": 6.32, "highest_NQR_line_MHz": 3.16}}}, "structure": {"cell": {"a": 8.225, "b": 11.605, "c": 4.094}, "sites": [["Ca", "2a", 0, 0, 0], ["Sn", "2b", 0.5, 0, 0], ["Sn", "4f", 0.25, 0.25, 0.5], ["S", "4h", 0.2432, 0, 0.5], ["S", "4i", 0, 0.2466, 0]], "relaxed_in": "r²SCAN", "starting_structure": "a calculated one from the Alexandria database"}, "ground_state": {"method": "r²SCAN", "program": "dft", "energy_above_hull_meV_per_atom": 95, "magnetic_order": "none"}, "notes_on_the_results": {"notes": ["By Löwdin's projections in the DFT code, S1's p orbital along the axis of Vzz holds 1.51 electrons, and the two across it 1.62 each on average; S2's p orbital along the axis of Vzz holds 1.64 electrons, and the two across it 1.52 each on average. These counts move charge from anions to cations, so they compare only between sites with like neighbours, and to about 0.03 electron. In our tests an imbalance of under 0.2 electron followed the gradient poorly.", "At Ca, Sn1 and Sn2, a coarser mesh of k-points may change the gradient by up to a quarter, or by 0.04 × 10²¹ V/m² where it is small.", "The remaining notes are on the crystal's structure and ground state.", "Another structure of this formula, one from OQMD in space group Pm, lies 37 meV per atom below the crystal.", "The ground state's bands, in r²SCAN, touch or overlap only slightly, and that functional can close a real gap."]}, "run_times": {"this_property": ["r²SCAN single point with electric field gradients (8 atoms, 2,000 k-points): 97 s on 4 vCPUs (Intel Xeon).", "r²SCAN single point with electric field gradients on a coarser k-mesh as a check (8 atoms, 960 k-points): 26 s on 4 vCPUs (Intel Xeon).", "r²SCAN single point (8 atoms, 224 k-points): 14 s on 4 vCPUs (AMD EPYC).", "Together these used 9.1 vCPU-minutes."]}}